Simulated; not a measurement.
{"formula": "C13H14N6O6", "space_group": "P-1", "property": "electric field gradients and quadrupole couplings", "method": {"name": "r²SCAN+rVV10", "program": "dft", "known_error": "In our tests on 74 crystals, 83 quadrupole couplings of various elements lay typically 10% from the measured ones, and within 25% four times in five, though small ones can be far off."}, "notes": ["The gradients are for atoms at rest. Vzz is the tensor's principal value of largest size. A coupling is the size of eQVzz/h, for the isotope's tabulated quadrupole moment Q (Stone, IAEA, INDC(NDS)-0833, 2021). A site's number counts its element's sites in the structure's order.", "Our tests had no ²H, and no ¹⁴N in a molecule. Where water or a CH₃, NH₃ or NH₄ group turns, a measured coupling is an average, and can be far smaller.", "The remaining notes are on the crystal's structure and ground state.", "In a crystal of molecules, the gap in r²SCAN+rVV10 was typically 35 to 45% narrower than by G₀W₀ in our tests."], "caution": "Some of these results are doubtful; see the notes after them.", "values": {"sites": {"C1": {"Vzz_1e21_V_per_m2": 4.09, "asymmetry": 0.24}, "C2": {"Vzz_1e21_V_per_m2": 2.25, "asymmetry": 0.08}, "C3": {"Vzz_1e21_V_per_m2": -1.81, "asymmetry": 0.18}, "C4": {"Vzz_1e21_V_per_m2": -2.5, "asymmetry": 0.3}, "C5": {"Vzz_1e21_V_per_m2": 2.55, "asymmetry": 0.88}, "C6": {"Vzz_1e21_V_per_m2": -1.84, "asymmetry": 0.87}, "C7": {"Vzz_1e21_V_per_m2": 3.38, "asymmetry": 0.61}, "C8": {"Vzz_1e21_V_per_m2": -1.89, "asymmetry": 0.5}, "C9": {"Vzz_1e21_V_per_m2": 4.22, "asymmetry": 0.09}, "C10": {"Vzz_1e21_V_per_m2": 3.82, "asymmetry": 0.16}, "C11": {"Vzz_1e21_V_per_m2": 3.36, "asymmetry": 0.87}, "C12": {"Vzz_1e21_V_per_m2": 2.74, "asymmetry": 0.52}, "C13": {"Vzz_1e21_V_per_m2": -1.34, "asymmetry": 0.44}, "H1": {"Vzz_1e21_V_per_m2": 2.83, "asymmetry": 0.07, "isotope": "2H", "quadrupole_coupling_size_MHz": 0.195, "highest_NQR_line_MHz": 0.15}, "H2": {"Vzz_1e21_V_per_m2": 2.81, "asymmetry": 0.15, "isotope": "2H", "quadrupole_coupling_size_MHz": 0.194, "highest_NQR_line_MHz": 0.153}, "H3": {"Vzz_1e21_V_per_m2": 2.69, "asymmetry": 0.06, "isotope": "2H", "quadrupole_coupling_size_MHz": 0.186, "highest_NQR_line_MHz": 0.142}, "H4": {"Vzz_1e21_V_per_m2": 2.8, "asymmetry": 0.08, "isotope": "2H", "quadrupole_coupling_size_MHz": 0.194, "highest_NQR_line_MHz": 0.149}, "H5": {"Vzz_1e21_V_per_m2": 2.75, "asymmetry": 0.08, "isotope": "2H", "quadrupole_coupling_size_MHz": 0.19, "highest_NQR_line_MHz": 0.146}, "H6": {"Vzz_1e21_V_per_m2": 1.67, "asymmetry": 0.23, "isotope": "2H", "quadrupole_coupling_size_MHz": 0.115, "highest_NQR_line_MHz": 0.093}, "H7": {"Vzz_1e21_V_per_m2": 2.73, "asymmetry": 0.09, "isotope": "2H", "quadrupole_coupling_size_MHz": 0.189, "highest_NQR_line_MHz": 0.146}, "H8": {"Vzz_1e21_V_per_m2": 2.73, "asymmetry": 0.08, "isotope": "2H", "quadrupole_coupling_size_MHz": 0.188, "highest_NQR_line_MHz": 0.145}, "H9": {"Vzz_1e21_V_per_m2": 2.93, "asymmetry": 0.1, "isotope": "2H", "quadrupole_coupling_size_MHz": 0.203, "highest_NQR_line_MHz": 0.157}, "H10": {"Vzz_1e21_V_per_m2": 2.69, "asymmetry": 0.09, "isotope": "2H", "quadrupole_coupling_size_MHz": 0.186, "highest_NQR_line_MHz": 0.144}, "H11": {"Vzz_1e21_V_per_m2": 2.76, "asymmetry": 0.08, "isotope": "2H", "quadrupole_coupling_size_MHz": 0.191, "highest_NQR_line_MHz": 0.147}, "H12": {"Vzz_1e21_V_per_m2": 2.75, "asymmetry": 0.08, "isotope": "2H", "quadrupole_coupling_size_MHz": 0.19, "highest_NQR_line_MHz": 0.146}, "H13": {"Vzz_1e21_V_per_m2": 2.68, "asymmetry": 0.1, "isotope": "2H", "quadrupole_coupling_size_MHz": 0.185, "highest_NQR_line_MHz": 0.143}, "H14": {"Vzz_1e21_V_per_m2": 2.77, "asymmetry": 0.03, "isotope": "2H", "quadrupole_coupling_size_MHz": 0.192, "highest_NQR_line_MHz": 0.145}, "O1": {"Vzz_1e21_V_per_m2": -14.0, "asymmetry": 0.36, "isotope": "17O", "quadrupole_coupling_size_MHz": 8.65, "highest_NQR_line_MHz": 2.53}, "O2": {"Vzz_1e21_V_per_m2": -13.9, "asymmetry": 0.54, "isotope": "17O", "quadrupole_coupling_size_MHz": 8.61, "highest_NQR_line_MHz": 2.46}, "O3": {"Vzz_1e21_V_per_m2": 12.0, "asymmetry": 0.1, "isotope": "17O", "quadrupole_coupling_size_MHz": 7.43, "highest_NQR_line_MHz": 2.22}, "O4": {"Vzz_1e21_V_per_m2": -13.7, "asymmetry": 0.46, "isotope": "17O", "quadrupole_coupling_size_MHz": 8.47, "highest_NQR_line_MHz": 2.45}, "O5": {"Vzz_1e21_V_per_m2": -14.8, "asymmetry": 0.07, "isotope": "17O", "quadrupole_coupling_size_MHz": 9.17, "highest_NQR_line_MHz": 2.75}, "O6": {"Vzz_1e21_V_per_m2": 13.0, "asymmetry": 0.27, "isotope": "17O", "quadrupole_coupling_size_MHz": 8.06, "highest_NQR_line_MHz": 2.39}, "N1": {"Vzz_1e21_V_per_m2": -7.42, "asymmetry": 0.18, "Vzz_axis": "at 88° to its shortest bond (to C)", "isotope": "14N", "quadrupole_coupling_size_MHz": 3.67, "highest_NQR_line_MHz": 2.91}, "N2": {"Vzz_1e21_V_per_m2": -5.55, "asymmetry": 0.78, "Vzz_axis": "at 51° to its shortest bond (to C)", "isotope": "14N", "quadrupole_coupling_size_MHz": 2.74, "highest_NQR_line_MHz": 2.59}, "N3": {"Vzz_1e21_V_per_m2": -5.02, "asymmetry": 0.22, "Vzz_axis": "at 89° to its shortest bond (to C)", "isotope": "14N", "quadrupole_coupling_size_MHz": 2.48, "highest_NQR_line_MHz": 1.99}, "N4": {"Vzz_1e21_V_per_m2": -8.44, "asymmetry": 0.04, "Vzz_axis": "at 88° to its shortest bond (to C)", "isotope": "14N", "quadrupole_coupling_size_MHz": 4.17, "highest_NQR_line_MHz": 3.17}, "N5": {"Vzz_1e21_V_per_m2": 4.89, "asymmetry": 0.79, "Vzz_axis": "at 76° to the line to its nearest atom, an H", "isotope": "14N", "quadrupole_coupling_size_MHz": 2.42, "highest_NQR_line_MHz": 2.29}, "N6": {"Vzz_1e21_V_per_m2": -9.43, "asymmetry": 0.45, "Vzz_axis": "at 68° to its shortest bond (to N)", "isotope": "14N", "quadrupole_coupling_size_MHz": 4.66, "highest_NQR_line_MHz": 4.02}}}, "structure": {"cell": {"a": 7.24, "b": 7.844, "c": 13.664, "alpha": 79.85, "beta": 77.64, "gamma": 67.02}, "sites": [["C", "2i", 0.005, 0.2579, 0.4032], ["C", "2i", 0.0614, 0.2565, 0.6916], ["C", "2i", 0.0801, 0.7173, 0.2217], ["C", "2i", 0.0785, 0.9901, 0.7772], ["C", "2i", 0.0916, 0.4075, 0.6258], ["C", "2i", 0.1861, 0.3885, 0.2566], ["C", "2i", 0.1969, 0.1624, 0.9833], ["C", "2i", 0.2888, 0.2445, 0.8909], ["C", "2i", 0.3358, 0.9672, 0.6211], ["C", "2i", 0.3444, 0.521, 0.1013], ["C", "2i", 0.4178, 0.6667, 0.3507], ["C", "2i", 0.4425, 0.1727, 0.8126], ["C", "2i", 0.4473, 0.3303, 0.7465], ["H", "2i", 0.0237, 0.2537, 0.4806], ["H", "2i", 0.1, 0.5297, 0.9103], ["H", "2i", 0.1135, 0.1331, 0.3706], ["H", "2i", 0.1282, 0.8416, 0.7975], ["H", "2i", 0.1508, 0.7282, 0.5968], ["H", "2i", 0.1953, 0.9397, 0.0654], ["H", "2i", 0.2617, 0.5404, 0.0396], ["H", "2i", 0.2903, 0.9848, 0.5477], ["H", "2i", 0.3398, 0.4943, 0.4545], ["H", "2i", 0.3894, 0.8204, 0.6492], ["H", "2i", 0.4143, 0.6249, 0.0886], ["H", "2i", 0.4591, 0.3815, 0.1061], ["H", "2i", 0.456, 0.0213, 0.6147], ["H", "2i", 0.463, 0.971, 0.196], ["O", "2i", 0.0548, 0.2614, 0.0404], ["O", "2i", 0.2213, 0.3937, 0.5493], ["O", "2i", 0.2737, 0.9809, 0.9986], ["O", "2i", 0.2914, 0.2321, 0.2338], ["O", "2i", 0.3033, 0.8077, 0.3888], ["O", "2i", 0.4341, 0.4952, 0.39], ["N", "2i", 0.0397, 0.4198, 0.3435], ["N", "2i", 0.0707, 0.8824, 0.1683], ["N", "2i", 0.1626, 0.0663, 0.693], ["N", "2i", 0.2051, 0.5445, 0.1963], ["N", "2i", 0.2138, 0.4326, 0.8681], ["N", "2i", 0.3073, 0.4884, 0.7817]], "relaxed_in": "r²SCAN+rVV10", "starting_structure": "a measured one from the Crystallography Open Database"}, "ground_state": {"method": "r²SCAN+rVV10", "program": "dft", "energy_above_hull_meV_per_atom": 183, "magnetic_order": "none"}, "notes_on_the_results": {"notes": ["By Löwdin's projections, N1's p orbital along the axis of Vzz holds 1.53 electrons, and the two across it 1.19 each on average; N4's p orbital along the axis of Vzz holds 1.56 electrons, and the two across it 1.18 each on average; N6's p orbital along the axis of Vzz holds 1.55 electrons, and the two across it 1.10 each on average. These counts move charge from anions to cations, so they compare only between sites with like neighbours, and to about 0.03 electron. In our tests such counts followed large changes of a gradient, but not always those of about 10%.", "Where the asymmetry is near 1, Vzz's sign and axis say little."]}, "run_times": {"this_property": ["r²SCAN+rVV10 single point with electric field gradients (78 atoms, 60 k-points): 61 s on 16 vCPUs (Intel Xeon).", "r²SCAN+rVV10 single point (78 atoms, 60 k-points): 1.9 min on 16 vCPUs (Intel Xeon).", "Together these used 46 vCPU-minutes."]}}